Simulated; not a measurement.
{"formula": "C8H7KO2S", "space_group": "P2_1/c", "property": "doping limits", "method": {"name": "r²SCAN+rVV10 supercells of the charged native defects, at one k-point, corrected for their size, and set against HSE06's band edges", "program": "VASP 6.6.1, with our DFT code for the band edges and the permittivity, and pydefect 0.10.1 for the correction", "known_error": "Where two crystals' limits differed by 0.75 eV or more, the one with the lower value had reached the higher measured carrier density in 26 of 26 p-type pairs, mostly against three oxides, and 36 of 47 n-type ones, and in wide gaps the limits can be too hopeful by 0.7 eV or more."}, "notes": ["A limit is the Fermi level at which the first of these native defects costs nothing, and says nothing of whether a dopant dissolves or is shallow.", "The remaining notes are on the crystal's structure and ground state.", "The gap in r²SCAN+rVV10 is typically 20 to 30% too narrow, by our tests."], "caution": "Some of these results are doubtful; see the notes after them.", "values": {"host_band_gap_eV": 4.31, "p_type_limit_above_valence_band_eV": null, "n_type_limit_below_conduction_band_eV": null, "growth_for_these_limits": "the one that needs the least gas", "are_only_lower_bounds": true}, "structure": {"cell": {"a": 14.976, "b": 6.944, "c": 8.187, "beta": 99.66}, "sites": [["K", "4e", 0.0609, 0.1117, 0.3023], ["H", "4e", 0.2411, 0.1126, 0.1519], ["H", "4e", 0.2604, 0.6414, 0.42], ["H", "4e", 0.3334, 0.5395, 0.7331], ["H", "4e", 0.3361, 0.2119, 0.2863], ["H", "4e", 0.4288, 0.6117, 0.4808], ["H", "4e", 0.4285, 0.0721, 0.4807], ["H", "4e", 0.5116, 0.504, 0.2582], ["C", "4e", 0.1495, 0.5791, 0.1306], ["C", "4e", 0.2508, 0.5606, 0.1667], ["C", "4e", 0.2933, 0.0852, 0.2587], ["C", "4e", 0.2983, 0.5967, 0.3246], ["C", "4e", 0.2979, 0.0017, 0.5421], ["C", "4e", 0.3923, 0.5782, 0.3583], ["C", "4e", 0.3918, 0.0221, 0.5756], ["C", "4e", 0.4385, 0.5195, 0.2335], ["O", "4e", 0.1034, 0.0613, 0.6615], ["O", "4e", 0.2465, 0.0426, 0.3929], ["S", "4e", 0.1057, 0.7093, 0.5422]], "relaxed_in": "r²SCAN+rVV10", "starting_structure": "a measured one from the Crystallography Open Database"}, "ground_state": {"method": "r²SCAN+rVV10", "program": "our DFT code", "energy_above_hull_meV_per_atom": 198, "magnetic_order": "none"}, "notes_on_the_results": {"notes": ["The limits are from vacancies of K, H, C, O and S; the vacancy of a whole C₈H₇SO₂ group; interstitial K, H, C, O and S; the antisites K on H, K on C, K on O, K on S, H on K, H on C, H on O, H on S, C on K, C on H, C on O, C on S, O on K, O on H, O on C, O on S, S on K, S on H, S on C and S on O. Of the sites of H and C, only three each were calculated. Net charges are in brackets, with any spin. The elements' usual charges are no guide here, so each is taken with its electrons paired at growing charges of both signs, up to one that is too great for it, and beyond 4 only as far as its ions' full charges lead. One that involves only K keeps its usual charge, though. Unpaired electrons are tried where one of those states has a level for them. A listed state needn't be the defect's stable one anywhere in the gap, and at a high charge may include carriers that the host traps beside it. A defect that rebuilds its bonds in a way that wasn't calculated may cost less, which would make a limit too hopeful. No group was calculated as an interstitial. The supercell has 152 atoms, and its images lie 10.7 Å apart. There, at one mean-value k-point, away from Γ, VASP relaxed 431 defect structures with PBEsol, and then, with r²SCAN+rVV10, each defect's best at each charge that it held. A relaxation stops, often at its first step in the second functional, once it is predicted to gain under 4 meV more in the first or 8 meV in the second, and that gain is counted. One that runs out of steps may have up to 50 meV left. The size correction (after Kumagai and Oba) uses a static permittivity of 3.7 to 4.2 by axis.", "Aligned by the mean electrostatic potential, HSE06's valence-band top lies 0.44 eV below r²SCAN+rVV10's, and its conduction-band bottom 0.45 eV above r²SCAN+rVV10's, whose gap is 3.42 eV with the supercell's settings. HSE06 can make a gap this wide too narrow, and both limits too hopeful. In our tests the limits were up to 0.7 eV too hopeful in main-group oxides and nitrides, and the gaps fell shortest in salts, while those of titanates and a tantalate were about right. The chemical potentials are bounded by the crystal's competing phases, calculated in our DFT code with r²SCAN+rVV10 at 0 K, and by H₂ and O₂ at 1000 K and 1 bar, with free energies from CODATA and the NIST-JANAF tables. Any lower form of its own formula is ignored. These energies put the crystal 198 meV per atom above its competing phases of other formulas, so it is taken as level with them, which narrows the chemical potentials' range or fixes them. No growth is in equilibrium with so unstable a crystal. Its own atoms' chemical potentials are on average 0.20 eV higher than those that are used, and one element's may be many times that, which could shift a limit either way.", "p-type limit: not settled, since a calculation gave no energy for the S vacancy (4+), K on C (3+) and O on K (3+), which might pin first. The structures that did settle put it at 3.53 eV or more, counted from the valence-band top into the gap. With the Fermi level at that value, the C₈H₇SO₂ vacancy (+) costs nothing. This is with chemical potentials, counted from the elements at 0 K, of −2.38 eV for K, −0.32 eV for H, 0.00 eV for C, −2.56 eV for O and −0.06 eV for S, in equilibrium with elemental C, solid CH₄ from the Materials Project, solid H₂O from the Materials Project, solid KSH from the Materials Project and solid K₂S₅ from the Materials Project. By these energies the crystal can't form from H₂ and O₂ at 1000 K and 1 bar (−0.71 eV for H and −1.10 eV for O), so the growth that needs the least of those gases is taken, whether or not it is the best. For p-type doping it is usually the worst.", "In that growth, with the Fermi level at the valence-band top, the formation energies, in the order in which the donors would pin it, are −3.53 eV for the C₈H₇SO₂ vacancy (+), −1.08 eV for K on O (+), −0.60 eV for H on O (+), −0.43 eV for interstitial H (+), −0.25 eV for H on S (+), −0.15 eV for the H vacancy (+), −0.14 eV for S on O (2+), 0.16 eV for the S vacancy (2+), 0.11 eV for interstitial K (+), 0.15 eV for S on H (+), 0.22 eV for S on O (+, spin 1/2), 1.27 eV for K on S (2+, spin 1/2), 1.44 eV for interstitial C (2+), 0.73 eV for the C vacancy (+, spin 1/2), 0.82 eV for S on K (+), 0.94 eV for K on C (+), 2.05 eV for interstitial S (2+), 2.10 eV for C on O (2+), 1.10 eV for the S vacancy (+, spin 1/2), 1.27 eV for O on H (+), 1.34 eV for H on C (+), 1.37 eV for interstitial C (+, spin 1/2), 3.19 eV for C on H (2+, spin 1/2), 2.07 eV for C on O (+, spin 1/2), 2.18 eV for K on S (+) and 2.66 eV for C on H (+). Where a defect costs more at a greater charge, by these energies it never takes that charge with the Fermi level in the gap. For the O vacancy (2+), a lower form of interstitial K (+), K on H (2+), a lower form of K on C (+), K on O (3+), K on S (3+), a lower form of H on C (+), a lower form of H on S (+), C on K (+), O on K (+) and a lower form of O on H (+) there is only a rough estimate from PBEsol, by which each would pin the Fermi level later. Around the C₈H₇SO₂ vacancy (+), its 3 nearest H (at first 2.79 to 3.22 Å away) move by up to 0.1 Å outwards and 0.4 Å inwards, and its nearest C (at first 3.26 Å away) moves about 0.05 Å outwards, counted from where the group's middle was.", "n-type limit: not settled, since a calculation gave no energy for interstitial O (2−), interstitial S (4−), K on O (−), H on S (−), C on K (3−), O on K (3−) and S on O (2−), which might pin first. The structures that did settle put it at 1.06 eV or more, counted from the conduction-band bottom into the gap. With the Fermi level at that value, the K vacancy (−) costs nothing. This is with chemical potentials, counted from the elements at 0 K, of −2.14 eV for K, −0.32 eV for H, 0.00 eV for C, −2.56 eV for O and −0.30 eV for S, in equilibrium with elemental C, solid CH₄ from the Materials Project, solid H₂O from the Materials Project, solid KSH from the Materials Project and solid K₄(CO₃)₂·3H₂O from the Materials Project. By these energies the crystal can't form from H₂ and O₂ at 1000 K and 1 bar (−0.71 eV for H and −1.10 eV for O), so the growth that needs the least of those gases is taken, whether or not it is the best. For p-type doping it is usually the worst.", "In that growth, with the Fermi level at the conduction-band bottom, the formation energies, in the order in which the acceptors would pin it, are −1.06 eV for the K vacancy (−), −0.72 eV for O on H (−), −0.69 eV for H on C (−), −0.69 eV for interstitial H (−), −1.24 eV for the C vacancy (2−), −0.48 eV for S on H (−), −0.44 eV for the C vacancy (−, spin 1/2), −0.29 eV for S on K (−), −0.23 eV for H on O (−), 0.13 eV for S on C (2−), 0.16 eV for O on K (−), 0.68 eV for H on K (2−), 0.43 eV for S on C (−, spin 1/2), 1.61 eV for H on C (3−), 2.09 eV for S on K (3−), 0.79 eV for the H vacancy (−), 1.65 eV for interstitial C (2−), 2.69 eV for O on C (2−), 1.36 eV for the O vacancy (−, spin 1/2), 2.89 eV for C on O (2−), 1.59 eV for interstitial C (−, spin 1/2), 2.19 eV for C on O (−, spin 1/2), 2.64 eV for the S vacancy (−, spin 1/2), 2.85 eV for C on S (−, spin 1/2), 2.86 eV for C on H (−), 3.24 eV for O on C (−, spin 1/2), 4.07 eV for C on K (−) and 5.12 eV for K on S (−). Where a defect costs more at a greater charge, by these energies it never takes that charge with the Fermi level in the gap. For interstitial S (2−), K on C (−), H on S (3−) and a lower form of C on H (−) there is only a rough estimate from PBEsol, by which each would pin the Fermi level later. Around the K vacancy (−), its 4 nearest O (at first 2.67 to 2.92 Å away) move by up to 0.2 Å outwards and 0.1 Å inwards, its nearest C (at first 3.09 Å away) moves about 0.1 Å outwards, its nearest H (at first 3.15 Å away) moves about 0.15 Å inwards, and its 2 nearest S (at first 3.23 Å away) move about 0.05 Å outwards.", "The H vacancy (3+), the H vacancy (2+), the C vacancy (2+), the O vacancy (4+), the O vacancy (3+), the C₈H₇SO₂ vacancy (3+), the C₈H₇SO₂ vacancy (2+), interstitial H (3+), interstitial H (2+), interstitial C (4+), interstitial C (3+), interstitial O (2+), interstitial O (+), interstitial S (4+), interstitial S (3+), K on H (4+), K on H (3+), H on K (2+), H on K (+), H on C (3+), H on C (2+), H on O (3+), H on O (2+), H on S (3+), H on S (2+), C on K (3+), C on K (2+), C on H (3+), C on O (4+), C on O (3+), C on S (2+), O on H (3+), O on H (2+), O on C (2+), O on C (+), O on S (2+), O on S (+), S on K (3+), S on K (2+), S on H (3+), S on H (2+), S on C (2+), S on C (+), S on O (4+) and S on O (3+) are left out, since each doesn't hold that charge here, and takes electrons from the valence band or from distant atoms. The H vacancy (3−), the H vacancy (2−), the C vacancy (4−), the C vacancy (3−), the O vacancy (2−), the S vacancy (2−), the C₈H₇SO₂ vacancy (−), interstitial H (3−), interstitial H (2−), interstitial C (4−), interstitial O (4−), interstitial O (3−), K on H (2−), K on C (3−), K on C (2−), K on O (3−), K on S (3−), H on K (4−), H on K (3−), H on O (3−), C on H (3−), C on H (2−), C on O (4−), C on O (3−), C on S (2−), O on H (3−), O on H (2−), O on C (4−), O on C (3−), O on S (2−), O on S (−), S on H (3−), S on H (2−), S on C (4−), S on C (3−), S on O (4−) and S on O (3−) are left out, since each doesn't hold that charge here, and gives electrons to the conduction band or to distant atoms. Interstitial S (+), C on S (+), interstitial C (3−), K on O (2−), H on K (−), H on C (2−), H on O (2−) and S on K (2−) are left out, since each gave no energy, so a limit may in truth lie deeper in the gap. Whether a defect holds a charge was tested only in PBEsol or r²SCAN, so a state that is left out might be held with the Fermi level between r²SCAN's band edge and HSE06's. One of the runs for each of the H vacancy (3+), the C vacancy (2+), the O vacancy (2+), the O vacancy (4+), interstitial H (3+), interstitial C (2+), interstitial C (4+), interstitial O (2+), interstitial S (2+), interstitial S (4+), K on H (2+), K on H (4+), K on O (3+), H on K (2+), H on C (+), H on C (3+), H on O (+), C on K (3+), C on H (3+), C on O (2+), C on O (4+), C on S (2+), O on K (+), O on H (+), O on H (3+), O on C (2+), S on K (3+), S on H (3+), S on C (2+), S on O (4+), the C vacancy (4−), the O vacancy (2−), interstitial C (2−), K on H (2−), K on C (3−), K on S (−), H on C (3−), H on O (3−), H on S (3−), C on H (3−), C on O (2−), O on H (3−), O on C (2−), O on C (4−), O on S (2−), S on K (3−), S on H (3−), S on C (2−) and S on C (4−) gave no usable energy, so a cheaper form may have been missed. A hole or an electron in a wide orbital that is made of a band's own states is taken to move with that band's edge from r²SCAN to HSE06. The formation energies above include that change, which is 0.45 eV for the S vacancy (−, spin 1/2), 0.91 eV for K on S (−) and 0.91 eV for S on K (3−).", "The remaining notes are on the crystal's structure and ground state.", "Its volume ends 6% smaller than in the measured structure from which it began. The calculation leaves out thermal and zero-point expansion."]}, "run_times": {"this_property": ["Our DFT code, r²SCAN single point, 2 runs (76 atoms): 9 s (12 k-points) and 20 s (48 k-points) on 16 vCPUs (AMD EPYC).", "Our DFT code, r²SCAN single point with band energies, 4 runs (76 atoms): from 10 s (24 k-points, bands at 4 k-points) to 27 s (12 k-points, bands at 44 k-points) on 16 vCPUs, summing to 70 s.", "Our DFT code, HSE06 single point with band energies (76 atoms, 9 k-points, bands at 4 k-points): 2.1 min on 32 vCPUs (AMD EPYC).", "Our DFT code, r²SCAN DFPT Γ-point phonons, permittivity and Born charges with their ground state (76 atoms, 12 k-points, further k-points of its own for the field's response): 3.1 min on 16 vCPUs (AMD EPYC).", "pydefect, finite-size charge corrections, 348 runs: 2 to 5 s each on 4 vCPUs, summing to 15 min.", "Our DFT code, r²SCAN DFPT permittivity and Born charges with their ground state (76 atoms, 12 k-points, further k-points of its own for the field's response): 49 s on 16 vCPUs (Intel Xeon).", "Our DFT code, RPA@r²SCAN dielectric matrix at one q-point with its ground state (76 atoms, 2 k-points, 3,501 empty bands, 100 eV screening cutoff): 5.7 min on 16 vCPUs (Intel Xeon).", "Our DFT code, DD-RSH-CAM single point (76 atoms, 9 k-points): 3.0 min on 32 vCPUs (Intel Xeon).", "Our DFT code, DD-RSH-CAM's screened stand-in single point with band energies (76 atoms, 9 k-points, bands at 4 k-points): 7.5 min on 32 vCPUs (Intel Xeon).", "Its runs, timed or not, include those on the perfect crystal, and any on an element, but not those behind its hull of competing phases."]}}